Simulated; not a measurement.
{"formula": "Eu3Rh", "space_group": "Pnma", "property": "magnetic ground state among collinear orders", "method": {"name": "r²SCAN", "program": "dft", "known_error": "On compounds whose moments are Eu's in our tests, it told rightly whether a magnet has a net moment or is an antiferromagnet in 40 of 65, gave a net moment to 25 of the 51 antiferromagnets, and gave moments to all 6 that have no magnetic order. Its competing phases and elements may have used any of our builds. Put on one zero, their energies agreed within 0.13 meV per atom in nine of ten, but about one magnetic run in fifty ended in another state."}, "notes": ["The moments are spins alone, and a site's is that within a sphere whose radius is about 0.4 of its atom's shortest bond.", "A label such as Eu1 counts that element's sites, in the structure's order.", "The polarisation is averaged over about 0.1 eV.", "Eu's filled 4f levels lie too high, and can add states of one spin at the Fermi level, so the polarisation may be far too large.", "r²SCAN puts Eu's filled 4f levels too high, which narrows the gap of a compound of divalent Eu or closes it, and its volume can be 5% too small.", "r²SCAN can choose the wrong magnetic order in a metal."], "caution": "Some of these results are doubtful; see the notes after them.", "values": {"magnetic_order": "ferromagnetic", "kind_of_order_is_decided_in_this_method": true, "net_moment_μB_per_formula_unit": 22.0, "magnetisation_T": 2.08, "site_moments_μB": {"Eu1": 6.83, "Eu2": 6.87, "Rh": -0.3}, "spin_polarisation_at_fermi_level_percent": 36, "list_of_orders": [{"order": "parallel spins", "energy_meV_per_magnetic_atom": 0}, {"order": "spins opposed in none of the Eu2–Eu2 pairs at 3.55 Å, all at 3.65 Å, all of the Eu1–Eu2 pairs at 3.72 Å and all of the Eu2–Eu2 pairs at 3.76 Å", "energy_meV_per_magnetic_atom": 42}, {"order": "spins opposed in none of the Eu2–Eu2 pairs at 3.55 Å, all at 3.65 Å, none of the Eu1–Eu2 pairs at 3.72 Å and none of the Eu2–Eu2 pairs at 3.76 Å", "energy_meV_per_magnetic_atom": 46}, {"order": "spins opposed in all of the Eu2–Eu2 pairs at 3.55 Å, half at 3.65 Å, all of the Eu1–Eu2 pairs at 3.72 Å and half of the Eu2–Eu2 pairs at 3.76 Å", "energy_meV_per_magnetic_atom": 59}]}, "structure": {"cell": {"a": 7.673, "b": 9.713, "c": 6.621}, "sites": [["Eu", "4c", 0.0435, 0.25, 0.1429], ["Eu", "8d", 0.1715, 0.0672, 0.6642], ["Rh", "4c", 0.3805, 0.25, 0.9588]], "relaxed_in": "r²SCAN", "starting_structure": "a calculated one from the Materials Project"}, "ground_state": {"method": "r²SCAN", "program": "dft", "energy_above_hull_meV_per_atom": 0}, "notes_on_the_results": {"notes": ["By their coarse meshes of k-points, the list's energies can be several meV off.", "The opposed moments on Rh are too small to count in the order's name, and over 0.5 μB they would make it ferrimagnetic.", "This is the lowest state found from ten collinear starts. The list's distances and energies, per Eu, are from rougher runs with fewer k-points, on the structure relaxed from parallel spins. With the two compared states relaxed and with the full k-points, the best other state lies 39 meV per Eu higher. The list leaves out further states, from +46 up."]}}